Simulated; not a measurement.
{"formula": "LiMn3(PO4)3", "space_group": "C2/c", "property": "relaxed structure and formation energy", "method": {"name": "r²SCAN+U (U = 1.7 eV on Mn)", "program": "dft", "known_error": "On oxides and halides with a U in our tests, it missed measured formation enthalpies by 0.03 eV per atom and volumes by 1% on average. Its competing phases and elements may have used any of our builds. Put on one zero, their energies agreed within 0.13 meV per atom in nine of ten, but about one magnetic run in fifty ended in another state."}, "notes": ["A learned potential took the relaxation's first steps, and DFT finished it. No distortion of lower symmetry was looked for, except any that an order of spins or orbitals brings, so the crystal may be unstable against one.", "The hull is built from a list of measured and predicted phases of these elements, in the same method. Most of those were relaxed by a learned potential and then loosely by DFT, which in a few left the potential's cell as it was.", "The energies of the metals with a U, and of O₂, F₂ and Cl₂, each have a shift that is fitted to measured formation enthalpies.", "A label such as Mn1 counts that element's sites, in the structure's order.", "The formation energy is relative to bcc Li, Mn's fitted energy, black P (measured enthalpies usually start from red P or else from white P, which lies higher) and O₂'s fitted energy.", "Our list of phases has no other structure of this formula, so none was compared.", "The relaxed crystal is itself among the listed phases, one from the Materials Project.", "In our tests on oxides of divalent Mn or Ni, the gap in r²SCAN with a U was mostly too narrow, by up to 1.8 eV.", "r²SCAN+U can choose the wrong magnetic order, or give one to a crystal that really has none."], "caution": "Some of these results are doubtful; see the notes after them.", "values": {"formation_energy_eV_per_atom": -2.392, "energy_above_hull_meV_per_atom": 19, "band_gap_eV": 0.68, "gap_is_direct": false, "least_direct_gap_eV": 0.71, "density_g_per_cm3": 3.52, "volume_Å3_per_atom": 11.35, "magnetic_order": "ferromagnetic", "kind_of_order_is_decided_in_this_method": false, "net_moment_μB_per_formula_unit": 13.0, "dimensions_of_bonding": 3, "is_polar": false, "nearest_neighbours_Å": {"P–O": 1.52, "Mn–O": 1.87, "Li–O": 2.15}, "neighbours": {"Li": "6 O (2 at 2.15, 2 at 2.18 and 2 at 2.66 Å) [2 more O at 3.00 Å]", "Mn1": "6 O (2 at 2.15, 2 at 2.18 and 2 at 2.31 Å)", "Mn2": "6 O at 1.87 to 2.25 Å [MnO₆ octahedron, uneven bonds, angles 80 to 114°]", "P1 and P2": "4 O at 1.52 to 1.58 Å", "O1 and O6": "1 P at 1.54 to 1.58 Å and 2 Mn (1 at 1.94 to 2.03 and 1 at 2.25 to 2.31 Å)", "O2": "1 P at 1.55 Å, 1 Mn at 1.96 Å and 1 Li at 2.15 Å", "O3": "1 P at 1.52 Å, 2 Li at 2.18 and 2.66 Å and 1 Mn at 2.18 Å", "O4": "1 P at 1.54 Å and 2 Mn at 2.12 and 2.15 Å", "O5": "1 P at 1.53 Å and 1 Mn at 1.87 Å (P–O–Mn 141°)"}, "shortest_distances_of_other_pairs_Å": {"Mn–Mn": 3.16, "Li–Li": 3.31, "Li–Mn": 3.36}, "lowest_mixture_of_other_formulas": [{"formula": "MnPO4", "space_group": "P2_1/c", "share_of_atoms": 0.632, "formation_energy_eV_per_atom": -2.34, "structure_is_by_analogy": true}, {"formula": "LiMnPO4", "space_group": "Pnma", "share_of_atoms": 0.368, "formation_energy_eV_per_atom": -2.533, "structure_is_from": "the Materials Project"}], "energy_above_that_mixture_meV_per_atom": 19}, "structure": {"cell": {"a": 12.242, "b": 11.971, "c": 6.628, "beta": 117.39}, "sites": [["Li", "4a", 0, 0, 0], ["Mn", "4e", 0, 0.2441, 0.25], ["Mn", "8f", 0.2286, 0.3405, 0.152], ["P", "4e", 0, 0.7846, 0.25], ["P", "8f", 0.2457, 0.3928, 0.6376], ["O", "8f", 0.0523, 0.2877, 0.9663], ["O", "8f", 0.0942, 0.1345, 0.7308], ["O", "8f", 0.1179, 0.0992, 0.2973], ["O", "8f", 0.1698, 0.3362, 0.4063], ["O", "8f", 0.1906, 0.4927, 0.1372], ["O", "8f", 0.2296, 0.3173, 0.8166]], "relaxed_in": "r²SCAN+U (U = 1.7 eV on Mn)", "before_relaxation": {"source": "a calculated one from the Materials Project", "space_group": "C2/c", "cell": {"a": 12.319, "b": 12.159, "c": 6.728, "beta": 117.37}, "sites": [["Li", "4a", 0, 0, 0], ["Mn", "4e", 0, 0.2409, 0.25], ["Mn", "8f", 0.2262, 0.3411, 0.1478], ["P", "4e", 0, 0.7876, 0.25], ["P", "8f", 0.2426, 0.3919, 0.6329], ["O", "8f", 0.05, 0.284, 0.9647], ["O", "8f", 0.095, 0.1315, 0.7353], ["O", "8f", 0.1207, 0.1, 0.3035], ["O", "8f", 0.1667, 0.336, 0.4028], ["O", "8f", 0.1868, 0.4946, 0.13], ["O", "8f", 0.227, 0.3174, 0.812]]}}, "notes_on_the_results": {"notes": ["Through its 6 O, Li shares edges with 2 Li and 2 Mn, and corners with 2 Mn and 6 P. Through its 6 O, Mn1 shares edges with 2 Li and 2 Mn, and corners with 6 P. Through its 6 O, Mn2 shares edges with 2 Mn, and corners with 1 Li and 6 P. Through its 4 O, each P shares corners with 2 Li and 6 Mn.", "The magnetic order is undecided, since the lowest states are too close to rank with confidence.", "The gap depends on the order: in r²SCAN+U and on the same k-points, another state, with a net moment of 8.0 μB per formula unit, has a gap that is 0.07 eV wider.", "Occupations of the d shells' natural orbitals, out of 1 for each spin, with U = 1.7 eV on Mn: Mn1, majority 1.00 × 3, 0.99 × 2 and minority 0.08, 0.06, 0.03, 0.02 × 2; Mn2, majority 1.00, 0.99 × 3, 0.43 and minority 0.22, 0.13, 0.08, 0.06, 0.05.", "The electrons with a U may settle in several states, and this is the lowest that a search found in this cell.", "The band gap is indirect, from the zone-boundary point k = (0.5, 0.5, −0.5) to a point near k = (0.19, 0, 0.41). Both edges of the gap belong to the majority spin. The least direct gap within one spin lies at a point near k = (0.18, 0, −0.51). Here k is in the reciprocal axes of the conventional cell."]}, "run_times": {"relaxation_and_ground_state": ["The learned potential PET-OMat, first guess at the structure, which DFT may not use (38 atoms): 9 s on 4 vCPUs (AMD EPYC).", "r²SCAN+U single point, 29 runs (spin-polarised): from 7 s (38 atoms, 18 k-points, light settings) to 1.7 min (76 atoms, 48 k-points) on 16 vCPUs, summing to 15 min.", "r²SCAN+U search for the lowest filling of the orbitals, 2 runs (38 atoms, 12 k-points, spin-polarised, light settings): 67 to 80 s each on 4 vCPUs (Intel Xeon).", "r²SCAN+U relaxation (38 atoms, 45 k-points, spin-polarised, 7 steps): 82 s on 16 vCPUs (Intel Xeon).", "r²SCAN+U single point with band energies, 3 runs (38 atoms, 96 k-points, spin-polarised): from 38 s (bands at 17 k-points) to 2.3 min (bands at 108 k-points) on 16 vCPUs, summing to 3.8 min.", "Together these used 5.6 vCPU-hours."]}}